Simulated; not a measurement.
{"formula": "CuV(PO4)2", "space_group": "P2_1/m", "property": "band gap", "method": {"name": "HSE06, without phonons or spin–orbit coupling", "program": "dft", "known_error": "In our tests on 44 magnetic insulators of 3d metals, HSE06 missed the measured gap, mostly an edge of absorption, by 0.7 eV on average, and was usually too wide."}, "notes": ["Whether the gap is direct is judged in the zone of the magnetic cell, which is twice as large as the crystal's primitive cell and folds its bands.", "Excitations within a partly filled d shell can absorb light far below this gap.", "The remaining notes are on the crystal's structure and ground state.", "r²SCAN binds monovalent Cu in oxides too weakly against divalent Cu and the metal, by about 0.1 eV for each Cu atom in our test against measurement. So it makes Cu₂O unstable against CuO and Cu, though the real one is stable.", "r²SCAN can choose the wrong magnetic order, or give one to a crystal that really has none."], "caution": "The crystal's structure or ground state is in some doubt; see the notes after the results.", "structure": {"cell": {"a": 4.779, "b": 5.818, "c": 9.715, "beta": 92.8}, "sites": [["Cu", "2e", 0.1052, 0.25, 0.2132], ["V", "2e", 0.4352, 0.25, 0.7179], ["P", "2e", 0.5929, 0.25, 0.4105], ["P", "2e", 0.8855, 0.25, 0.9031], ["O", "2e", 0.1924, 0.25, 0.8678], ["O", "2e", 0.2777, 0.25, 0.3897], ["O", "2e", 0.6775, 0.25, 0.5645], ["O", "2e", 0.857, 0.25, 0.0564], ["O", "4f", 0.2838, 0.5518, 0.1711], ["O", "4f", 0.2773, 0.5344, 0.6596]], "relaxed_in": "r²SCAN", "starting_structure": "a calculated one from the Materials Project"}, "values": {"band_gap_eV": 2.74, "gap_type": "direct", "least_direct_gap_eV": 2.74, "sizes_of_the_largest_moments_within_atomic_spheres_μB": {"V": 0.82, "Cu": 0.77}}, "ground_state": {"method": "r²SCAN", "program": "dft", "energy_above_hull_meV_per_atom": 35, "band_gap_eV": 0.6, "magnetic_order": "antiferromagnetic", "kind_of_order_is_decided_in_this_method": false}, "notes_on_the_results": {"notes": ["The remaining notes are on the crystal's structure and ground state.", "The magnetic order is undecided, since the lowest states are too close to rank with confidence."]}, "run_times": {"this_property": ["HSE06 single point with band energies (48 atoms, 18 k-points, bands at 8 k-points, spin-polarised): 86 s on 32 vCPUs (AMD EPYC)."]}}